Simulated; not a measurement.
{"formula": "Sb2SiTe4", "space_group": "R-3m", "property": "Seebeck coefficient against doping and temperature", "of": {"carriers": "holes"}, "method": {"name": "Boltzmann equation at a constant relaxation time, on HSE06's bands with spin–orbit coupling, as our own script fitted them to its levels and r²SCAN's", "program": "The DFT code and BoltzTraP2 26.3.1", "known_error": "In our tests on five undoped semimetals at 300 K, it had the wrong sign in two, and missed the measured coefficients by 8 to 79 μV/K, while it gave another, Fe₂VAl, a false gap of about 1 eV. In later tests with the DFT code on ScAs and WSi₂, whose bands overlap by over 1 eV, it had the right signs, and missed their small coefficients by up to 7 μV/K. In our tests on 16 doped crystals with gaps under 1 eV in r²SCAN, it missed 66 measured coefficients by 20 μV/K in the median, and nine in ten by under 70. Our checks add no k-points between the lines that a note describes, so a value can occasionally be off by several times what they show, above all where many bands cross near an edge, as in a supercell."}, "notes": ["The undoped values hang on the gap, and the coefficient above all on the assumption that electrons and holes have the same relaxation time. At 300 K they hold only for a perfect crystal, since a real one's defects can outnumber so few carriers.", "Each mass is that of one parabolic band with as many holes and the same conductivity or Seebeck coefficient. Those are of the holes alone, and count the undoped crystal's own among them.", "The values without an axis are for grains of all orientations side by side.", "While one sign of carrier conducts, the coefficient depends on how the relaxation time changes with energy, and not on its length. The second set of values has scattering in proportion to the density of states, which in doped crystals missed measurements by more, nearly always falling short, and sometimes had the wrong sign.", "The highest power factor is sought among the dopings of 10¹⁷ to 10²¹ per cm³ that give the coefficient the carriers' own sign, and leave the Fermi level within 0.5 eV of the gap.", "Doping only moves the Fermi level in the static crystal's bands, which is crude at 10²¹ per cm³. Phonon drag and polarons are left out, and whether the crystal can be so doped or so heated isn't calculated.", "The remaining notes are on the crystal's structure and ground state.", "Without spin–orbit coupling, a narrow gap in r²SCAN+rVV10 of a compound of Sb, Te, Hg or Tl can be too wide as well as too narrow.", "With spin–orbit coupling a gap in r²SCAN+rVV10 is usually too narrow, so it needn't be nearer the real one than the gap without."], "caution": "Some of these results are doubtful; see the notes after them.", "structure": {"cell": {"a": 4.22, "c": 41.272}, "sites": [["Sb", "6c", 0, 0, 0.4215], ["Si", "3a", 0, 0, 0], ["Te", "6c", 0, 0, 0.13], ["Te", "6c", 0, 0, 0.2947]], "relaxed_in": "r²SCAN+rVV10", "starting_structure": "a calculated one from the Alexandria database"}, "values": {"net_doping_per_cm3": [1e+18, 1e+19, 1e+20, 1e+21], "seebeck_coefficient_microvolt_per_K": {"300 K": [221, 169, 126, 38], "600 K": [114, 288, 200, null], "900 K": [null, null, 236, null]}, "seebeck_coefficient_with_scattering_by_density_of_states_microvolt_per_K": {"300 K": [null, -2, -8, 8], "600 K": [86, null, 0, null], "900 K": [34, 48, 36, null]}, "seebeck_coefficient_by_axis_microvolt_per_K": {"a": {"300 K": [215, 157, 120, 36], "600 K": [89, 270, 192, null], "900 K": [null, null, 227, null]}, "c": {"300 K": [304, 282, 151, 42], "600 K": [295, 385, 232, null], "900 K": [157, 231, 270, null]}}, "conductivity_over_relaxation_time_1e18_per_ohm_m_s": {"300 K": [0.33, 2.1, 15, 90], "600 K": [0.81, 1.7, 12, 82], "900 K": [3.3, 3.5, 11, null]}, "conductivity_over_relaxation_time_by_axis_1e18_per_ohm_m_s": {"a": {"300 K": [0.46, 2.8, 18, 100], "600 K": [1.1, 2.2, 15, 91], "900 K": [4.2, 4.4, 13, null]}, "c": {"300 K": [0.06, 0.61, 8.4, 70], "600 K": [0.3, 0.81, 7.8, null], "900 K": [1.6, 1.8, 7.1, null]}}, "undoped_seebeck_coefficient_microvolt_per_K": {"300 K": 61, "600 K": 56, "900 K": null}, "undoped_seebeck_coefficient_with_scattering_by_density_of_states_microvolt_per_K": {"300 K": 158, "600 K": 76, "900 K": 32}, "undoped_seebeck_coefficient_by_axis_microvolt_per_K": {"a": {"300 K": null, "600 K": 32, "900 K": null}, "c": {"300 K": 134, "600 K": 244, "900 K": 146}}, "undoped_conductivity_over_relaxation_time_1e18_per_ohm_m_s": {"300 K": null, "600 K": 0.79, "900 K": 3.3}, "undoped_conductivity_over_relaxation_time_by_axis_1e18_per_ohm_m_s": {"a": {"300 K": null, "600 K": 1.0, "900 K": 4.2}, "c": {"300 K": 0.0081, "600 K": 0.27, "900 K": 1.6}}, "undoped_carriers_of_each_sign_per_cm3": {"300 K": 8.8e+16, "600 K": 2.7e+18, "900 K": 1.5e+19}, "fermi_level_below_the_valence_band_top_eV": {"300 K": [0.02, 0.11, 0.2, 0.39], "600 K": [-0.04, 0.03, 0.16, 0.38], "900 K": [-0.05, -0.03, 0.1, 0.35]}, "conductivity_mass_in_electron_masses": {"300 K": [0.087, 0.14, 0.19, 0.31], "600 K": [0.17, 0.18, 0.23, 0.34], "900 K": [0.25, 0.25, 0.27, null]}, "seebeck_mass_in_electron_masses": {"300 K": [0.12, 0.34, 1.0, 1.3], "600 K": [0.58, 0.68, 1.0, null], "900 K": [null, null, 1.1, null]}, "highest_power_factor_over_relaxation_time_1e10_W_per_m_K2_s": {"300 K": 23, "600 K": null, "900 K": null}, "doping_at_that_power_factor_per_cm3": {"300 K": 1e+20, "600 K": null, "900 K": null}, "seebeck_coefficient_at_that_power_factor_microvolt_per_K": {"300 K": 114, "600 K": null, "900 K": null}, "gap_of_these_bands_eV": 0.13}, "ground_state": {"method": "r²SCAN+rVV10", "program": "dft", "energy_above_hull_meV_per_atom": 110, "magnetic_order": "none"}, "notes_on_the_results": {"notes": ["The bands are r²SCAN's, corrected by a fit to HSE06's own levels at 66 k-points. Near the edges the fit misses a point that is left out of it by about 14 meV, on average.", "The bands have a gap of 0.13 eV, against a gap of 0.03 eV in r²SCAN with spin–orbit coupling. A narrow gap or an overlap can change much with the method, and these results with it. HSE06 was made self-consistent on a thin k-mesh, which can widen a narrow gap by about 0.05 eV.", "The sums count the calculated bands' states within 1.2 eV of the band edges, with BoltzTraP2's limit on the Fermi function's argument (fd._FD_XMAX) set to 60. For the second set, our script finds the mean squared velocity at each energy in bins of 0.005 meV, on up to eight randomly shifted k-meshes.", "BoltzTraP2 interpolated the bands from 3,177 k-points that symmetry leaves distinct, and misses further points near the edges by about 1 meV. The crystal's lattice planes lie up to 13.8 Å apart, so each k-point near a band edge was put on a line of 16 across the zone, at right angles to those planes. As a check, the sums were repeated with lines of half as many, and with a Fourier series that is smoother from one line to the next, and on a coarser mesh of the interpolated bands, each time with other random shifts. That changes the given tables of Seebeck coefficients and conductivities by 5% or less, with a coefficient's size taken as at least 86 μV/K and at most 500. Any that it changes by over 5%, or doesn't give, is null, as is an axis's coefficient wherever its conductivity is. So is any mass or power factor that rests on one, or itself changes by over 10%, or whose best doping isn't settled.", "The undoped crystal's own electrons and holes change the coefficient by 10 μV/K or more up to 10¹⁹ per cm³ at 600 K and up to 10²⁰ at 900 K, and the second set's often at heavier doping and lower temperature too. Those values hang on the gap, and on giving electrons and holes the same relaxation time."]}, "run_times": {"this_property": ["r²SCAN single point, 2 runs (7 atoms): 5 s (64 k-points) and 7 s (196 k-points) on 4 vCPUs (AMD EPYC).", "r²SCAN single point with band energies, 4 runs (7 atoms, 121 k-points): from 9 s (bands at 29 k-points) to 26 s (bands at 90 k-points) on 4 vCPUs, summing to 54 s.", "r²SCAN+SOC single point with band energies, 7 runs (7 atoms, 98 k-points): from 6 s (bands at 24 k-points) to 26 s (bands at 74 k-points) on 16 vCPUs, summing to 2.0 min.", "r²SCAN+SOC single point with band energies (7 atoms, 98 k-points, bands at 4 k-points): 25 s on 4 vCPUs (Intel Xeon).", "Gaussian-process model of a hybrid's correction to the bands, 4 runs: 2 s each on 4 vCPUs (AMD EPYC), summing to 8 s.", "HSE06+SOC single point with band energies, 3 runs (7 atoms, 16 k-points, light settings): from 77 s (bands at 19 k-points) to 3.9 min (bands at 24 k-points) on 16 vCPUs, summing to 7.8 min.", "r²SCAN+SOC single point with band energies, 20 runs (7 atoms, 98 k-points): from 20 s (bands at 138 k-points) to 59 s (bands at 139 k-points) on 16 vCPUs (Intel Xeon), summing to 12 min.", "BoltzTraP2, band interpolation and Boltzmann transport, 4 runs (7 atoms, 8 bands): from 35 s (1,605 irreducible k-points) to 94 s (3,177 irreducible k-points) on 4 vCPUs (AMD EPYC), summing to 4.8 min.", "Together these used 6.3 vCPU-hours."]}}